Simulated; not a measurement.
{"formula": "Ca14LaMg", "space_group": "P4/mmm", "property": "magnetic ground state among collinear orders", "method": {"name": "r²SCAN", "program": "dft", "known_error": "On metals with no moment on V to Ni or in an f shell in our tests, it told rightly whether a magnet has a net moment or is an antiferromagnet in 4 of 7, gave moments to 7 of 18 that have no magnetic order, and made weak magnets' moments several times too large. Its competing phases and elements may have used any of our builds. Put on one zero, their energies agreed within 0.13 meV per atom in nine of ten, but about one magnetic run in fifty ended in another state."}, "notes": ["The moments are spins alone, and a site's is that within a sphere whose radius is about 0.4 of its atom's shortest bond.", "A label such as Ca3 counts that element's sites, in the structure's order.", "r²SCAN can give a metal moments that are too large, or that the real one lacks, and can choose the wrong order."], "caution": "Some of these results are doubtful; see the notes after them.", "structure": {"cell": {"a": 7.808, "c": 10.888}, "sites": [["Ca", "1a", 0, 0, 0], ["Ca", "1c", 0.5, 0.5, 0], ["Ca", "2e", 0, 0.5, 0.5], ["Ca", "2f", 0, 0.5, 0], ["Ca", "8r", 0.2541, 0.2541, 0.2584], ["La", "1b", 0, 0, 0.5], ["Mg", "1d", 0.5, 0.5, 0.5]], "relaxed_in": "r²SCAN", "starting_structure": "a calculated one from the Alexandria database"}, "values": {"magnetic_order": "antiferromagnetic", "kind_of_order_is_decided_in_this_method": true, "net_moment_μB_per_formula_unit": 0.0, "site_moments_μB": {"Ca3": [0.09, -0.09], "Ca5": [0.05, -0.05], "La": [0.91, -0.91]}}, "ground_state": {"method": "r²SCAN", "program": "dft", "energy_above_hull_meV_per_atom": 40}, "notes_on_the_results": {"notes": ["By their coarse meshes of k-points, the list's energies can be several meV off.", "Spins are parallel out to 7.81 Å, and opposed in all of the La–La pairs at 10.89 Å and in none at 11.04 Å. The spins form alternating (001) layers, 10.9 Å apart.", "This is the lowest state found from seven collinear starts. The list's distances and energies, per La, are from rougher runs with fewer k-points, on the structure relaxed from parallel spins. With the two compared states relaxed and with the full k-points, this state lies 50 meV per La below parallel spins. The list leaves out further states, from +25 up."]}}